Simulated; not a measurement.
{"formula": "IrSF", "space_group": "P3m1", "property": "refractive index and optical absorption", "method": {"name": "r²SCAN with spin–orbit coupling, by independent particles, with the shift that would give HSE06's gap without the coupling, and without excitons, local fields or phonons", "program": "dft", "known_error": "In our tests it missed 15 measured gaps of compounds of Tl, Pb or Bi by 0.4 eV on average, mostly too low, and eight refractive indices were 4% too high."}, "notes": ["Each transition is smeared by 0.1 eV, which limits how well an onset is placed.", "Local fields would lower the index and the absorption most for light polarised perpendicular to its layers. In our tests on four layered semiconductors, that index less the one within the layers was 0.2 to 0.6 too high, so a large birefringence may be half the real one, and a small one many times too small or of the wrong sign.", "The onsets share the error of HSE06's gap. We have no test on such crystals, and in our tests on nine compounds of Pd, Pt or Ir without moments, none an oxide, fluoride or chloride, HSE06 missed the measured gap by 0.3 eV on average, either way.", "The remaining notes are on the crystal's structure and ground state.", "In our tests on compounds of Rh, Ir, Pd, Pt or Au with oxygen or a halogen, the gap in r²SCAN+rVV10 was typically 30 to 50% narrower than HSE06's, which may itself be too wide.", "With spin–orbit coupling a gap in r²SCAN+rVV10 is usually too narrow, so it needn't be nearer the real one than the gap without."], "structure": {"cell": {"a": 3.35, "c": 4.697}, "sites": [["Ir", "1a", 0, 0, 0], ["S", "1b", "1/3", "2/3", 0.241], ["F", "1c", "2/3", "1/3", 0.7481]], "relaxed_in": "r²SCAN+rVV10", "starting_structure": "a calculated one from the Alexandria database"}, "values": {"refractive_index_at_long_wavelengths": 2.84, "electronic_permittivity": 8.09, "refractive_index_at_589_nm": 3.17, "refractive_index_at_589_nm_by_polarisation": {"across c": 3.48, "along c": 2.43}, "birefringence_at_long_wavelengths": 0.79, "birefringence_at_589_nm": 1.048, "abbe_number": null, "onset_of_direct_absorption_at_1_per_μm_eV": 2.65, "onset_above_band_gap_eV": 0.68, "onset_of_direct_absorption_at_10_per_μm_eV": 2.83, "direct_absorption_at_589_nm_per_μm": 0, "efficiency_of_an_ideal_solar_cell_0.5_μm_thick_by_direct_absorption_percent": 6.7}, "ground_state": {"method": "r²SCAN+rVV10", "program": "dft", "energy_above_hull_meV_per_atom": 23, "magnetic_order": "none"}, "notes_on_the_results": {"notes": ["Every transition is moved up by 0.90 eV, which without the coupling would make the least direct gap 3.16 eV, as in HSE06. The coupling narrows r²SCAN's least direct gap by 0.51 eV, to 1.75 eV, which the shift makes 2.65 eV. It narrows r²SCAN's band gap by 0.26 eV, and the same change turns the 2.23 eV in HSE06 into 1.97 eV.", "The polarisations' onsets lie close together: their spread, from where one reaches 1 per μm to where all do, is 0.02 eV.", "Up to 10 eV, the mean ε₂, smoothed, has peaks of 11 at 3.5 eV, 12 at 4.5 eV, 7.6 at 7.6 eV and 9.8 at 8.5 eV.", "The mean index rises by 0.4225 from 656 to 486 nm, for an Abbe number of 5.1, which doesn't count, since the crystal absorbs at or near those wavelengths.", "Sunlight (AM1.5G) offers 15.3 mA/cm² above the band gap of 1.97 eV, of which a film 500 nm thick on a mirror, with no reflection at its front, absorbs 4.4 by direct transitions. With only the radiative loss of a perfect absorber with that gap, a film's efficiency would be 6.7%. With so indirect a gap a real film also absorbs with a phonon's help, as silicon does, and could be far more efficient.", "Without the coupling, by the same functional and shift, absorption would reach 1 per μm at 3.16 eV, which is 0.93 eV above its band gap of 2.23 eV; the index at 589 nm would be 3.10; a film's efficiency would be 2.0%."]}, "run_times": {"this_property": ["r²SCAN single point, 2 runs (3 atoms): 5 s (240 k-points) and 7 s (972 k-points) on 4 vCPUs (AMD EPYC).", "r²SCAN single point with band energies, 2 runs (3 atoms, 240 k-points): 4 s (bands at 17 k-points) and 5 s (bands at 132 k-points) on 4 vCPUs (AMD EPYC).", "HSE06 single point with band energies (3 atoms, 384 k-points, bands at 3 k-points): 17 s on 16 vCPUs (AMD EPYC).", "r²SCAN+SOC single point with band energies (3 atoms, 240 k-points, with a search for the band edges over many further k-points): 9 s on 4 vCPUs (AMD EPYC).", "r²SCAN+SOC single point with independent-particle optics (3 atoms, 384 k-points, 82,944-point k-mesh for the optics, 32 empty bands): 12 min on 16 vCPUs (AMD EPYC).", "r²SCAN single point with independent-particle optics (3 atoms, 384 k-points, 82,944-point k-mesh for the optics, 16 empty bands): 94 s on 16 vCPUs (AMD EPYC).", "r²SCAN single point with independent-particle optics (3 atoms, 450 k-points, 16 empty bands): 30 s on 4 vCPUs (AMD EPYC).", "Together these used 3.7 vCPU-hours."]}}